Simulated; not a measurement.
{"formula": "Ca2Ir3PdSi4", "space_group": "P-4m2", "property": "orbital make-up of the electronic states", "method": {"name": "r²SCAN, with Löwdin's projections of the states", "program": "our DFT code", "known_error": "In our tests on 61 crystals, our DFT code and VASP agreed within 0.05 eV on a centre and 1 point on a share nine times in ten, but another choice of orbitals often changes a share by 10 to 60% of itself, and typically moves a centre by 0.1 eV, or by 0.3 for an early metal's d and 0.7 for a metal's p."}, "notes": ["Our DFT code projects the states on free atoms' orbitals, made orthogonal by Löwdin's method, and our own script averages over energy, so counts and shares are approximate.", "A shell's centre is the mean energy of the middle 80% of its filled states, over all its element's atoms, and its marks are the means around their 10% and 90% points. Its count includes its share of the bonds, so a formally empty shell has one too.", "Energies are from the Fermi level, and states are counted down to −12 eV, or −17 for Si 3p. A shell may have gaps between its marks, so its centre is a mean and needn't be a level. Weight in a distant band can pull a mark far out, and the centre too.", "Densities of states are of both spins, and are converged to about 5%, except beside narrow peaks and in dips. Those at the Fermi level are averaged over about 0.1 eV, so beside a steep edge they take in its tail.", "The rest of the states lies in shells that aren't named, such as most elements' outer s, or in no orbital, as between the atoms. Most metals' empty p shells aren't projected on, so their neighbours' counts and shares take in part of that weight.", "The empty d shell of Ca is projected on for the shares, and not for the counts.", "The d shell of Ca is wide enough to take in part of the neighbours' states, so its weight at the Fermi level can be too high.", "These states are calculated without spin–orbit coupling, which would split Ir 5d."], "structure": {"cell": {"a": 4.117, "c": 9.951}, "sites": [["Ca", "2g", 0, 0.5, 0.2552], ["Ir", "1a", 0, 0, 0], ["Ir", "2g", 0, 0.5, 0.6281], ["Pd", "1b", 0.5, 0.5, 0], ["Si", "1c", 0.5, 0.5, 0.5], ["Si", "1d", 0, 0, 0.5], ["Si", "2g", 0, 0.5, 0.8683]], "relaxed_in": "r²SCAN", "starting_structure": "a calculated one from the Alexandria database"}, "values": {"filled_shells": {"Ir 5d": {"electrons_per_atom": 8.2, "centre_eV": -3.44, "lower_mark_eV": -5.9, "upper_mark_eV": -1.5}, "Pd 4d": {"electrons_per_atom": 9.3, "centre_eV": -4.38, "lower_mark_eV": -6.2, "upper_mark_eV": -2.5}, "Si 3p": {"electrons_per_atom": 2.9, "centre_eV": -4.15, "lower_mark_eV": -7.0, "upper_mark_eV": -0.7}}, "states_at_the_fermi_level_per_eV_per_atom": 0.55, "mean_states_per_eV_per_atom_in_ranges_from_the_fermi_level": {"−1.5 to 0 eV": 0.39, "−0.3 to 0 eV": 0.48, "0 to 0.3 eV": 0.52, "0 to 1.5 eV": 0.44}, "shares_at_the_fermi_level_percent": {"Si 3p": 33, "Ir 5d": 30, "Ca 3d": 17, "Pd 4d": 5, "the rest": 15}, "states_at_the_fermi_level_per_eV_per_atom_of_its_element": {"Ca 3d": 0.46, "Ir 5d": 0.55, "Pd 4d": 0.3, "Si 3p": 0.46}}, "ground_state": {"method": "r²SCAN", "program": "our DFT code", "energy_above_hull_meV_per_atom": 63, "magnetic_order": "none"}, "notes_on_the_results": {"notes": ["Within 1.5 eV of the Fermi level the density of states, per eV and atom and averaged over about 0.1 eV, is highest (0.56) at +0.30 eV. Within 1.5 eV of the Fermi level it is lowest (0.30) at the upper end of that range."]}, "run_times": {"this_property": ["Our DFT code, r²SCAN single point with density of states, 2 runs (10 atoms, 324 k-points, 1,792-point k-mesh for the density of states): 29 to 32 s each on 16 vCPUs (AMD EPYC).", "Of these, the runs added for the analysis of the shells (methods run: r²SCAN) used 8.5 vCPU-minutes.", "Of these, the runs added for the analysis of the Fermi level (methods run: r²SCAN) used 7.7 vCPU-minutes.", "A calculation may also rest on runs that weren't added for it."]}}